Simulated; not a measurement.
{"formula": "TlAc2CoO6", "space_group": "P4mm", "property": "electric field gradients and quadrupole couplings", "method": {"name": "r²SCAN+U (U = 2.3 eV on Co)", "program": "dft", "known_error": "In our tests on 74 crystals, none a known magnet or with a U, 83 quadrupole couplings lay typically 10% from the measured ones, but small ones can be far off, and in four salts with nearly degenerate d orbitals Fe's Mössbauer splittings were mostly 1.6 to 3 times too large."}, "notes": ["The gradients are for atoms at rest. Vzz is the tensor's principal value of largest size. A coupling is the size of eQVzz/h, for the isotope's tabulated quadrupole moment Q (Stone, IAEA, INDC(NDS)-0833, 2021). A site's number counts its element's sites in the structure's order.", "Spin–orbit coupling is left out, which can move the gradients at and beside Tl. In our tests it moved some heavy elements' by next to nothing, and Bi's in Bi₂Se₃ by over half.", "We haven't compared a gradient at Tl and Ac with measurement, so the known error doesn't cover it.", "The gradients are those of the magnetic state, whose order, uneven filling of the orbitals or slight distortion can give a site a gradient or an asymmetry that the structure's symmetry forbids. Where it makes a site's atoms differ, the largest is given. An NQR line leaves out the hyperfine field of that order, which would split it.", "The remaining notes are on the crystal's structure and ground state.", "In our tests on oxides, the gap in r²SCAN with a U missed measured ones by 0.5 eV on average, and was about as often too wide as too narrow.", "r²SCAN+U can choose the wrong magnetic order, or give one to a crystal that really has none."], "caution": "The crystal's structure or ground state is in some doubt; see the notes after the results.", "values": {"sites": {"Tl": {"Vzz_1e21_V_per_m2": -0.65, "asymmetry": 0.0}, "Co": {"Vzz_1e21_V_per_m2": 18.4, "asymmetry": 0.0, "Vzz_axis": "along c (towards a neighbouring O)", "isotope": "59Co", "quadrupole_coupling_size_MHz": 187, "highest_NQR_line_MHz": 40.0}, "Ac": {"Vzz_1e21_V_per_m2": 26.0, "asymmetry": 0.09}, "O1": {"Vzz_1e21_V_per_m2": 8.45, "asymmetry": 0.0, "isotope": "17O", "quadrupole_coupling_size_MHz": 5.23, "highest_NQR_line_MHz": 1.57}, "O2": {"Vzz_1e21_V_per_m2": 1.68, "asymmetry": 0.0, "isotope": "17O", "quadrupole_coupling_size_MHz": 1.04, "highest_NQR_line_MHz": 0.311}, "O3": {"Vzz_1e21_V_per_m2": 6.67, "asymmetry": 0.74, "isotope": "17O", "quadrupole_coupling_size_MHz": 4.13, "highest_NQR_line_MHz": 1.14}}}, "structure": {"cell": {"a": 5.626, "c": 4.879}, "sites": [["Tl", "1a", 0, 0, 0], ["Co", "1b", 0.5, 0.5, -0.0004], ["Ac", "2c", 0.5, 0, 0.4486], ["O", "1a", 0, 0, 0.5624], ["O", "1b", 0.5, 0.5, 0.633], ["O", "4d", 0.2647, 0.2647, 0.1392]], "relaxed_in": "r²SCAN+U (U = 2.3 eV on Co)", "starting_structure": "a calculated one from the Alexandria database"}, "ground_state": {"method": "r²SCAN+U", "program": "dft", "energy_above_hull_meV_per_atom": 126, "magnetic_order": "antiferromagnetic", "kind_of_order_is_decided_in_this_method": false}, "notes_on_the_results": {"notes": ["By Löwdin's projections, Co's d orbitals hold 6.95 electrons, and dxy + dx²−y² − (dxz + dyz)/2 − dz² is +0.67, with z along the axis of Vzz. These counts move charge from anions to cations, so they compare only between sites with like neighbours, and to about 0.03 electron. A positive imbalance makes Vzz more positive, but uneven p orbitals, which aren't counted, often outweigh it.", "The remaining notes are on the crystal's structure and ground state.", "The electrons with a U may settle in several states, and this is the lowest that a search found in this cell."]}, "run_times": {"this_property": ["r²SCAN+U single point with electric field gradients (20 atoms, 128 k-points, spin-polarised): 17 s on 16 vCPUs (Intel Xeon).", "r²SCAN+U single point (20 atoms, 128 k-points, spin-polarised): 36 s on 16 vCPUs (Intel Xeon).", "Together these used 14 vCPU-minutes."]}}